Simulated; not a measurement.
{"formula": "ScWO4", "space_group": "Cmmm", "property": "dielectric response", "method": {"name": "r²SCAN+U (U = 3 eV on W) finite displacements for the vibrations and the Born charges, by forces and Berry phases, and HSE06 perturbation theory for the electronic permittivity, at 0 K, in its magnetic order", "program": "dft", "known_error": "In our tests of this method on magnetic insulators in which HSE06 gave a value, most of them with a U, the electronic permittivity was typically 5% from the measured one (12 crystals, whose mean errors reached 10%), and the static one typically 7% (15, many measured at room temperature, whose mean errors reached 21%), but no tested crystal had a moment on a 4d or 5d metal."}, "notes": ["The indices and the reflectance, at normal incidence, hold well below the gap and above the vibrations, and the polarisability is by Clausius and Mossotti's relation. A single permittivity is a mean over directions, and the single index and the reflectance follow from the mean electronic permittivity. The principal indices are listed lowest first, and the birefringence is their spread.", "Tensors have x along a and y in the plane of a and b, and a Born tensor is that of the atom at its site's listed position, with a row for each direction of the field. An element's sites are numbered in the structure's order.", "The listed frequencies are harmonic, at Γ and transverse, with each degenerate set given once. Stability away from Γ wasn't calculated.", "The values leave out spin–orbit coupling.", "The remaining notes are on the crystal's structure and ground state.", "The gap in r²SCAN+U may be too narrow, but a U on Mo or W can also open a gap in a crystal that is really a metal.", "The magnetic orders were compared without spin–orbit coupling, which is strong on W, and can change which is lowest.", "r²SCAN+U can choose the wrong magnetic order, or give one to a crystal that really has none.", "A U can give moments to a compound with one d electron that really has none, as it does the metal SrVO₃, and VO₂, whose ions really pair."], "caution": "Some of these results are doubtful; see the notes after them.", "structure": {"cell": {"a": 6.546, "b": 6.709, "c": 3.197}, "sites": [["Sc", "2a", 0, 0, 0], ["W", "2c", 0.5, 0, 0.5], ["O", "4h", 0.2096, 0, 0.5], ["O", "4i", 0, 0.3135, 0]], "relaxed_in": "r²SCAN+U (U = 3 eV on W)", "starting_structure": "a calculated one, made by putting other elements into a structure from the Materials Project or the Crystallography Open Database and relaxing it with the learned potential PET-OMat"}, "values": {"static_permittivity": 36.8, "electronic_permittivity": 4.83, "ionic_permittivity": 31.9, "refractive_index": 2.2, "principal_refractive_indices": [2.034, 2.272, 2.28], "birefringence": 0.246, "reflectance_below_the_gap": 0.14, "electronic_polarisability_Å3_per_formula_unit": 9.4, "static_permittivity_tensor": [[57.8, 0, 0], [0, 16.3, 0], [0, 0, 36.3]], "electronic_permittivity_tensor": [[5.16, 0, 0], [0, 4.14, 0], [0, 0, 5.2]], "born_charges_e": [{"site": "Sc", "mean": 4.63, "tensor": [[4.91, 0, 0], [0, 4.81, 0], [0, 0, 4.18]]}, {"site": "W", "mean": 6.53, "tensor": [[7.88, 0, 0], [0, 3.84, 0], [0, 0, 7.88]]}, {"site": "O1", "mean": -2.91, "tensor": [[-5.07, 0, 0], [0, -1.18, 0], [0, 0, -2.47]]}, {"site": "O2", "mean": -2.68, "tensor": [[-1.33, 0, 0], [0, -3.14, 0], [0, 0, -3.56]]}], "infrared_active_frequencies_cm-1": [115, 178, 253, 294, 316, 349, 483, 510, 510], "permittivity_that_each_adds": [3.86, 15.6, 2.06, 1.04, 6.35, 0.0, 0.14, 0.95, 1.97], "other_optical_frequencies_cm-1": [136, 398, 438, 540, 617, 836], "highest_polar_longitudinal_frequency_cm-1": 868}, "ground_state": {"method": "r²SCAN+U", "program": "dft", "energy_above_hull_meV_per_atom": 0, "magnetic_order": "antiferromagnetic"}, "notes_on_the_results": {"notes": ["Perturbation theory here doesn't take r²SCAN with spin, so the electronic permittivity is HSE06's, on the same structure. The field's k-mesh was a little too coarse. So HSE06's response is corrected by half of the change that PBEsol+U shows from that mesh to a converged one, since HSE06's electronic permittivity changed by about that share in our tests. Uncorrected, the mean electronic permittivity is 4.80.", "Of the 31.9 that the ions add to the mean permittivity, 15.6 comes from the vibration at 178 cm⁻¹ (kinetic energy 68% O and 29% Sc), 6.35 from that at 316 cm⁻¹ (60% O and 37% Sc) and 3.86 from that at 115 cm⁻¹ (44% Sc, 33% W and 23% O). The polar vibrations' mean frequency, weighted by what each adds and taken over inverse squares, is 188 cm⁻¹.", "The lowest optical vibration's kinetic energy is 44% Sc, 33% W and 23% O, and the highest one's 100% O.", "The structure's symmetry forbids piezoelectricity.", "For comparison, the crystal was relaxed again and calculated wholly in PBEsol, with a U of 6.2 eV on W. Its volume there is 0.5% smaller. That gives a mean electronic permittivity of 5.35 and a static one of 33.6, with the lowest vibration at 123 cm⁻¹. That relaxation, and any run in PBEsol with phonons or Berry phases, count in this record's times, but not in its values.", "The remaining notes are on the crystal's structure and ground state.", "A U works against bonds between atoms of Mo or W, and favours moments in their place: in our tests with r²SCAN, it removed the pairs of MoO₂'s measured structure, and took the real La₂Mo₂O₇ from 9 to 67 meV per atom above the hull. Here such atoms have moments and lie near enough to bond, so those moments, the structure and any gap may be false, and the crystal may seem more stable than it is."]}, "run_times": {"this_property": ["r²SCAN+U finite-difference Γ-point phonons with their ground state (24 atoms, 56 k-points, spin-polarised): 16 min on 16 vCPUs (Intel Xeon).", "r²SCAN+U single point with Berry-phase polarisation, 17 runs (24 atoms, 135 k-points, spin-polarised): 52 s to 2.6 min each on 16 vCPUs, summing to 27 min.", "HSE06 single point (24 atoms, 16 k-points, spin-polarised): 98 s on 16 vCPUs (AMD EPYC).", "HSE06 DFPT permittivity and Born charges with their ground state (24 atoms, 16 k-points, spin-polarised): 11 min on 32 vCPUs (AMD EPYC).", "PBEsol+U single point, 6 runs (24 atoms, spin-polarised): from 13 s (16 k-points, light settings) to 25 s (36 k-points) on 4 vCPUs, summing to 1.9 min.", "PBEsol+U single point, 2 runs (24 atoms, 128 k-points, spin-polarised): 8 to 9 s each on 16 vCPUs (AMD EPYC).", "PBEsol+U search for the lowest filling of the orbitals, 3 runs (24 atoms, 18 k-points, spin-polarised, light settings): 14 to 52 s each on 4 vCPUs, summing to 82 s.", "PBEsol+U single point with band energies, 10 runs (24 atoms, 128 k-points, spin-polarised): from 8 s to 23 s (both of those: bands at 10 k-points) on 16 vCPUs, summing to 2.1 min.", "PBEsol+U DFPT permittivity and Born charges with their ground state, 2 runs (24 atoms, spin-polarised): 45 s (16 k-points) and 3.3 min (56 k-points, 448-point k-mesh for the field's response in a reduced basis) on 16 vCPUs (AMD EPYC).", "PBEsol+U relaxation (24 atoms, 36 k-points, spin-polarised, 6 steps): 25 s on 16 vCPUs (AMD EPYC).", "PBEsol+U DFPT Γ-point phonons, permittivity and Born charges with their ground state (24 atoms, 56 k-points, 448-point k-mesh for the field's response in a reduced basis, spin-polarised): 24 min on 16 vCPUs (AMD EPYC).", "Together these used 26 vCPU-hours."]}}